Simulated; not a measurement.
{"what": "the O 1s XPS line, atom by atom", "series": ["the O 1s line in this stack, by the atom's bonds and depth, with typical atoms of the commonest and the most unlike bondings", "the core lines of monoclinic HfO₂(010) between electrodes, by the electrode", "the O 1s line of O in each bonding at an interface, from that of the monoclinic HfO₂(010) there, by the stack"], "stack": "monoclinic HfO₂(010) between W(110) electrodes", "model": "The clean cell has 243 atoms and an area of 107 Å², with sides of 10.6 and 10.2 Å. It repeats the electrode and the oxide with no vacuum, so it's a shorted capacitor with two interfaces, whose outer planes of metal are 21.1 Å apart. The electrode is 5 atomic planes of bcc W(110). It's strained by +1.9% and −1.6% in the plane, to fit the oxide, which has r²SCAN's lattice. The oxide has its exact formula, with no further oxygen for the electrode. From interface 1 to 2, its planes of 8 cations have 8, 16, 16, 16, 16, 16, 16 and 8 O atoms before, between and after them. The learned potential PET-MAD annealed its faces from 2200 K, with springs that kept the electrode whole and the layers from mixing. r²SCAN took the lowest of 3 such stacks, tried 14 local disturbances on it (none of the last round lowered it by over 0.06 eV), and relaxed its atoms and period. It is one model, and a real interface has many structures.", "method": "XPS binding energies by ΔSCF in VASP 6.6.1, with plane waves to 420 eV and PAW potentials, in the meta-GGA r²SCAN, the meta-GGA LAK and the GGA PBEsol, each self-consistent. A binding energy is the total energy with one core electron taken from one atom, less the ground state's, with the atoms held. The valence electrons relax about the hole. The hole is spherical and has no spin, and the other core electrons are frozen, so there are no multiplets, spin–orbit splittings, satellites or widths. The structures were relaxed beforehand in our DFT code's r²SCAN. The runs have the one k-point (¼, ¼, 0), 0.2 eV of Gaussian smearing and no spin. The electron goes to the Fermi level, so the cell stays neutral. The hole's periodic images are removed by this study's own model of a Gaussian charge between grounded plates, with the oxide's calculated optical permittivity. The metal's electrons screen the hole, partly on its own atom, whose gain is counted in the bands within about 1 eV of the Fermi level. Holes are made only in the metal and within about 5.5 Å of it, since in so small a cell a further one and its images can pull the oxide's conduction band down to the Fermi level. The PAW files are Hf_sv_GW, O and W_sv_GW. Where mixing didn't settle, a run went on by direct minimisation, and any error from FEXCP is that first try's.", "known_errors": "Against measurements, this study's HSE06 values (r²SCAN's at metals) were off on average by 0.32 eV (28.4%) in 55 shifts of atoms at interfaces or defects (with the right sign in 50 of the 51 of 0.3 eV or more), 0.33 eV (12.1%) in 16 shifts between layers (with the right sign in 16 of the 16 of 0.3 eV or more) and 0.42 eV (42% of a typical shift of 1 eV) in 38 lines counted from another element's or from a metal's Fermi level. Our marks are 25% with nine right signs in ten for each of the first two groups, and 0.5 eV for the third. By those, the first misses. Without GeO₂'s values, whose miss led us to change Ge's PAW file, the first group was 0.29 eV (26.6%) off, and the first misses. 49 more measured values have no calculated one. A measured peak's assignment to a bonding is itself often inferred, and some were measured on another shell, as Ga's and Ge's 3d. Of the shifts in the first two groups, O's 12 were 0.50 eV (32.1%) off. As a test of the frozen core, HSE06's shifts between gas molecules were set against all-electron ΔSCF in PySCF: O 1s was, on average over 15 shifts, 0.02 eV (1%) off. The oxide's binding energies include this model's interface dipole, and are probably too high: against 18 measurements, such stacks' barriers for electrons in our DFT code's HSE06 were 0.8 eV off on average (25%) with oxidised interfaces and 1.3 eV (42%) with stoichiometric ones, mostly too low. In r²SCAN, in two stacks on Ru, a 4 × 4 mesh of k-points lowered the metal's line by 0.12 to 0.13 eV, which can be most of a metal atom's shift, and six of the oxide's by up to 0.06 eV (6% of a shift of 1 eV). In four stacks, twice the area moved eight of the oxide's lines by −0.07 to +0.12 eV. It raised most those whose hole draws part of an electron into the oxide, as happens where the barrier is low. ", "conventions": "A shift is positive where the binding energy is higher, and counts from a layer's mean line in the clean stack: O 1s from that of the monoclinic HfO₂(010). A mean line is that of the layer's regular inner atoms, with their mean initial state and the mean screening of up to three of them. In the oxide they are those 3 to 5.5 Å from the metal, which screens them more than it would a thick film, and so unevenly that this zero is uncertain by a few tenths of an eV. A shift's initial-state part is that of the core's Kohn–Sham level in the ground state, and its final-state part is the rest, which comes from how the hole is screened. Each binding energy is calculated as a difference from the same line in a gas, and put on an absolute scale by the measured O 1s at 539.9 eV in H₂O (as given in Huang, J. Chem. Theory Comput., 20, 7990, 2024). A shift uses no measured value. Bader charges are our DFT code's, in r²SCAN, without the hole. Atoms keep their numbers in the clean stack. A depth counts from the plane that divides two layers, which an interface's own atoms can lie on either side of.", "mean_lines": [{"line": "O 1s", "layer": "monoclinic HfO₂(010)", "inner_atoms": 32, "of_which_a_hole_counts_in_the_mean": 3, "shift_eV": "the zero", "O 1s binding energy from the Fermi level, eV": {"r²SCAN": 530.94, "LAK": 530.86, "PBEsol": 531.07}, "standard_deviation_of_their_initial_state_shifts_in_PBEsol_eV": 0.31, "part of the line that is screening by the other layers, in the continuum model, eV": -0.29}], "atoms_with_a_hole": [{"atom": "O83", "place": "1.7 Å into the monoclinic HfO₂(010) from the electrode's outer plane at interface 1", "bonds_angstrom": {"Hf88": 2.075, "Hf87": 2.176, "W70": 2.184, "W74": 2.224}, "bader_charge": -1.36, "O 1s shift, eV": {"r²SCAN": 0.33, "LAK": 0.28, "PBEsol": 0.4}, "parts_of_PBEsol's_shift_eV": {"initial_state": 0.91, "final_state": -0.51}, "O 1s binding energy from the Fermi level, eV": {"r²SCAN": 531.27, "LAK": 531.15, "PBEsol": 531.47}, "its_gain_of_electrons_with_the_hole_in_r²SCAN": -0.01}, {"atom": "O80", "place": "2.0 Å into the monoclinic HfO₂(010) from the electrode's outer plane at interface 1", "bonds_angstrom": {"W64": 1.974, "Hf84": 2.021, "Hf90": 2.073}, "bond_angles_degrees": [107, 115, 128], "bader_charge": -1.28, "O 1s shift, eV": {"r²SCAN": -0.44, "LAK": -0.5, "PBEsol": -0.34}, "parts_of_PBEsol's_shift_eV": {"initial_state": 0.02, "final_state": -0.36}, "O 1s binding energy from the Fermi level, eV": {"r²SCAN": 530.5, "LAK": 530.36, "PBEsol": 530.73}, "its_gain_of_electrons_with_the_hole_in_r²SCAN": -0.03}, {"atom": "O78", "place": "2.1 Å into the monoclinic HfO₂(010) from the electrode's outer plane at interface 1", "bonds_angstrom": {"Hf87": 2.088, "W69": 2.148, "Hf90": 2.158, "Hf86": 2.275}, "bader_charge": -1.37, "O 1s shift, eV": {"r²SCAN": 0.33, "LAK": 0.27, "PBEsol": 0.38}, "parts_of_PBEsol's_shift_eV": {"initial_state": 0.71, "final_state": -0.33}, "O 1s binding energy from the Fermi level, eV": {"r²SCAN": 531.27, "LAK": 531.13, "PBEsol": 531.45}, "its_gain_of_electrons_with_the_hole_in_r²SCAN": -0.01}, {"atom": "O105", "place": "4.4 Å into the monoclinic HfO₂(010) from the electrode's outer plane at interface 1", "bonds_angstrom": {"Hf89": 2.031, "Hf113": 2.067, "Hf108": 2.154}, "bond_angles_degrees": [103, 108, 148], "bader_charge": -1.34, "O 1s shift, eV": {"r²SCAN": 0.01, "LAK": 0.02, "PBEsol": 0.01}, "parts_of_PBEsol's_shift_eV": {"initial_state": 0.01, "final_state": 0.0}, "O 1s binding energy from the Fermi level, eV": {"r²SCAN": 530.95, "LAK": 530.88, "PBEsol": 531.08}, "its_gain_of_electrons_with_the_hole_in_r²SCAN": 0.0}, {"atom": "O216", "place": "4.3 Å into the monoclinic HfO₂(010) from the electrode's outer plane at interface 2", "bonds_angstrom": {"Hf204": 2.038, "Hf230": 2.043, "Hf210": 2.119}, "bond_angles_degrees": [104, 112, 119], "bader_charge": -1.33, "O 1s shift, eV": {"r²SCAN": -0.3, "LAK": -0.3, "PBEsol": -0.28}, "parts_of_PBEsol's_shift_eV": {"initial_state": -0.4, "final_state": 0.12}, "O 1s binding energy from the Fermi level, eV": {"r²SCAN": 530.64, "LAK": 530.56, "PBEsol": 530.79}, "its_gain_of_electrons_with_the_hole_in_r²SCAN": 0.0}, {"atom": "O223", "place": "3.9 Å into the monoclinic HfO₂(010) from the electrode's outer plane at interface 2", "bonds_angstrom": {"Hf235": 2.101, "Hf209": 2.141, "Hf228": 2.256, "Hf206": 2.346}, "bader_charge": -1.38, "O 1s shift, eV": {"r²SCAN": 0.26, "LAK": 0.26, "PBEsol": 0.26}, "parts_of_PBEsol's_shift_eV": {"initial_state": 0.38, "final_state": -0.12}, "O 1s binding energy from the Fermi level, eV": {"r²SCAN": 531.2, "LAK": 531.12, "PBEsol": 531.33}, "its_gain_of_electrons_with_the_hole_in_r²SCAN": -0.01}, {"atom": "O236", "place": "2.1 Å into the monoclinic HfO₂(010) from the electrode's outer plane at interface 2", "bonds_angstrom": {"Hf228": 2.04, "W4": 2.059, "Hf234": 2.158, "Hf235": 2.331}, "bader_charge": -1.33, "O 1s shift, eV": {"r²SCAN": -0.21, "LAK": -0.29, "PBEsol": -0.09}, "parts_of_PBEsol's_shift_eV": {"initial_state": 0.24, "final_state": -0.33}, "O 1s binding energy from the Fermi level, eV": {"r²SCAN": 530.73, "LAK": 530.58, "PBEsol": 530.98}, "its_gain_of_electrons_with_the_hole_in_r²SCAN": -0.03}, {"atom": "O239", "place": "1.7 Å into the monoclinic HfO₂(010) from the electrode's outer plane at interface 2", "bonds_angstrom": {"W3": 2.079, "Hf233": 2.084, "W2": 2.294, "Hf231": 2.322}, "bader_charge": -1.33, "O 1s shift, eV": {"r²SCAN": -0.34, "LAK": -0.39, "PBEsol": -0.23}, "parts_of_PBEsol's_shift_eV": {"initial_state": 0.4, "final_state": -0.63}, "O 1s binding energy from the Fermi level, eV": {"r²SCAN": 530.6, "LAK": 530.48, "PBEsol": 530.84}, "its_gain_of_electrons_with_the_hole_in_r²SCAN": -0.04}, {"atom": "O241", "place": "1.3 Å outside the electrode's outer plane at interface 2", "bonds_angstrom": {"W14": 2.046, "Hf231": 2.061, "W13": 2.138, "W2": 2.189}, "bader_charge": -1.29, "O 1s shift, eV": {"r²SCAN": 0.29, "LAK": 0.26, "PBEsol": 0.4}, "parts_of_PBEsol's_shift_eV": {"initial_state": 0.95, "final_state": -0.55}, "O 1s binding energy from the Fermi level, eV": {"r²SCAN": 531.23, "LAK": 531.12, "PBEsol": 531.47}}], "agreement_of_the_functionals_on_those_shifts": {"margin": 0.1, "all methods": {"on_each_atom's_sign": {"agree": 7, "disagree": 0, "too_close_to_tell": 2}, "on_each_pair's_order": {"agree": 24, "disagree": 0, "too_close_to_tell": 12}}, "LAK against r²SCAN": {"on_each_atom's_sign": {"agree": 8, "disagree": 0, "too_close_to_tell": 1}, "on_each_pair's_order": {"agree": 26, "disagree": 0, "too_close_to_tell": 10}, "mean_difference": -0.0356, "mean_absolute_difference_as_percent_of_the_mean_size": 13.5, "mean_absolute_difference_in_changes_between_atoms_as_percent_of_their_mean_size": 10.1}, "PBEsol against r²SCAN": {"on_each_atom's_sign": {"agree": 7, "disagree": 0, "too_close_to_tell": 2}, "on_each_pair's_order": {"agree": 25, "disagree": 0, "too_close_to_tell": 11}, "mean_difference": 0.0644, "mean_absolute_difference_as_percent_of_the_mean_size": 23.1, "mean_absolute_difference_in_changes_between_atoms_as_percent_of_their_mean_size": 15.4}}, "PBEsol's initial-state shifts of all the O atoms, with no hole": [{"layer": "monoclinic HfO₂(010)", "bonded_to": "three Hf", "atoms": 49, "mean_eV": -0.25, "range_eV": [-0.67, 0.09]}, {"layer": "monoclinic HfO₂(010)", "bonded_to": "four Hf", "atoms": 47, "mean_eV": 0.22, "range_eV": [-0.17, 0.65]}, {"layer": "monoclinic HfO₂(010)", "bonded_to": "three Hf and one W", "atoms": 4, "mean_eV": 0.37, "range_eV": [0.1, 0.71]}, {"layer": "monoclinic HfO₂(010)", "bonded_to": "three Hf and two W", "atoms": 1, "mean_eV": 0.87}, {"layer": "monoclinic HfO₂(010)", "bonded_to": "two Hf and one W", "atoms": 3, "mean_eV": 0.09, "range_eV": [0.02, 0.18]}, {"layer": "monoclinic HfO₂(010)", "bonded_to": "two Hf and two W", "atoms": 5, "mean_eV": 0.59, "range_eV": [0.4, 0.91]}, {"layer": "monoclinic HfO₂(010)", "bonded_to": "two W and one Hf", "atoms": 1, "mean_eV": 0.39}, {"layer": "monoclinic HfO₂(010)", "bonded_to": "three W and one Hf", "atoms": 2, "mean_eV": 1.01, "range_eV": [0.95, 1.07]}], "median minutes for one hole on 32 CPUs, with each functional starting from the last one's orbitals": {"PBEsol": 14.4, "r²SCAN": 6.8, "LAK": 10.4}, "run_times": ["single points of the ground state in VASP, in PBEsol, then r²SCAN, then LAK (243 atoms): 2,683 s on 32 vCPUs (AMD EPYC).", "single points with a core hole in VASP, in PBEsol, then r²SCAN, then LAK, 9 runs (243 atoms): 1,523 to 4,458 s each on 32 vCPUs (AMD EPYC, Intel Xeon)."]}